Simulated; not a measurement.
{"formula": "Ba4LaMn3O12", "space_group": "R-3m", "property": "electric field gradients and quadrupole couplings", "method": {"name": "r²SCAN+U (U = 1.7 eV on Mn)", "program": "dft", "known_error": "In our tests on 74 crystals, none a known magnet or with a U, 83 quadrupole couplings lay typically 10% from the measured ones, but small ones can be far off, and in four salts with nearly degenerate d orbitals Fe's Mössbauer splittings were mostly 1.6 to 3 times too large."}, "notes": ["The gradients are for atoms at rest. Vzz is the tensor's principal value of largest size. A coupling is the size of eQVzz/h, for the isotope's tabulated quadrupole moment Q (Stone, IAEA, INDC(NDS)-0833, 2021). A site's number counts its element's sites in the structure's order.", "The gradients are those of the magnetic state, whose order, uneven filling of the orbitals or slight distortion can give a site a gradient or an asymmetry that the structure's symmetry forbids. Where it makes a site's atoms differ, the largest is given. An NQR line leaves out the hyperfine field of that order, which would split it.", "The remaining notes are on the crystal's structure and ground state.", "r²SCAN+U can choose the wrong magnetic order, or give one to a crystal that really has none."], "caution": "Some of these results are doubtful; see the notes after them.", "structure": {"cell": {"a": 5.828, "c": 29.748}, "sites": [["Ba", "6c", 0, 0, 0.131], ["Ba", "6c", 0, 0, 0.2737], ["La", "3a", 0, 0, 0], ["Mn", "3b", 0, 0, 0.5], ["Mn", "6c", 0, 0, 0.4137], ["O", "18h", 0.146, 0.854, 0.4598], ["O", "18h", 0.1553, 0.8447, 0.6166]], "relaxed_in": "r²SCAN+U (U = 1.7 eV on Mn)", "starting_structure": "a guess, made by putting other elements into another crystal's structure, and relaxing or resizing it with learned potentials"}, "values": {"sites": {"Ba1": {"Vzz_1e21_V_per_m2": 5.12, "asymmetry": 0.0, "isotope": "137Ba", "quadrupole_coupling_size_MHz": 29.2, "highest_NQR_line_MHz": 14.6}, "Ba2": {"Vzz_1e21_V_per_m2": 9.99, "asymmetry": 0.0, "isotope": "137Ba", "quadrupole_coupling_size_MHz": 57.0, "highest_NQR_line_MHz": 28.5}, "La": {"Vzz_1e21_V_per_m2": -14.9, "asymmetry": 0.0, "isotope": "139La", "quadrupole_coupling_size_MHz": 74.2, "highest_NQR_line_MHz": 15.9}, "Mn1": {"Vzz_1e21_V_per_m2": -0.81, "asymmetry": 0.0, "Vzz_axis": "along c", "isotope": "55Mn", "quadrupole_coupling_size_MHz": 6.45, "highest_NQR_line_MHz": 1.93}, "Mn2": {"Vzz_1e21_V_per_m2": 2.06, "asymmetry": 0.0, "Vzz_axis": "along c", "isotope": "55Mn", "quadrupole_coupling_size_MHz": 16.4, "highest_NQR_line_MHz": 4.93}, "O1": {"Vzz_1e21_V_per_m2": -6.83, "asymmetry": 0.11, "isotope": "17O", "quadrupole_coupling_size_MHz": 4.23, "highest_NQR_line_MHz": 1.26}, "O2": {"Vzz_1e21_V_per_m2": 5.88, "asymmetry": 0.25, "isotope": "17O", "quadrupole_coupling_size_MHz": 3.64, "highest_NQR_line_MHz": 1.08}}}, "ground_state": {"method": "r²SCAN+U", "program": "dft", "energy_above_hull_meV_per_atom": 45, "magnetic_order": "ferromagnetic", "kind_of_order_is_decided_in_this_method": false}, "notes_on_the_results": {"notes": ["By Löwdin's projections, Mn1's d orbitals hold 5.03 electrons, and dxy + dx²−y² − (dxz + dyz)/2 − dz² is +0.03, with z along the axis of Vzz; Mn2's d orbitals hold 5.02 electrons, and dxy + dx²−y² − (dxz + dyz)/2 − dz² is +0.02, with z along the axis of Vzz. These counts move charge from anions to cations, so they compare only between sites with like neighbours, and to about 0.03 electron. A positive imbalance makes Vzz more positive, but uneven p orbitals, which aren't counted, often outweigh it.", "At Ba1, Ba2, La, O1 and O2, a coarser mesh of k-points may change the gradient by up to a quarter, or by 0.04 × 10²¹ V/m² where it is small.", "The remaining notes are on the crystal's structure and ground state.", "The magnetic order is undecided, since the lowest states are too close to rank with confidence.", "The electrons with a U may settle in several states, and this is the lowest that a search found in this cell.", "The ground state's Fermi level lies about 0.2 eV below a gap of about 2.7 eV, with 1 hole between them for every 20 atoms. A functional without exact exchange, or a high symmetry, can spread out a carrier that the real crystal traps.", "The crystal comes out as a metal with its U, which suits insulators: a U favours moments, and an order of charges or orbitals that would open a gap can be missed."]}, "run_times": {"this_property": ["r²SCAN+U single point with electric field gradients, 2 runs (20 atoms, spin-polarised): 44 s (338 k-points) and 69 s (864 k-points) on 16 vCPUs (AMD EPYC).", "r²SCAN+U single point (20 atoms, 392 k-points, spin-polarised): 46 s on 16 vCPUs (AMD EPYC).", "Together these used 42 vCPU-minutes."]}}